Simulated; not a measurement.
{"formula": "SrZnB2O5", "space_group": "C2", "property": "band gap under pressure", "method": {"name": "r²SCAN, from cells of slightly less and more volume with the shape and atoms relaxed, at 0 K", "program": "dft", "known_error": "In our tests of r²SCAN on nine mostly stiff crystals without moments, the gap's dE/d ln V was on average 1.0 eV from the measured one and its dE/dP 7 meV per GPa, though a soft crystal's error per GPa can be many times that."}, "notes": ["The remaining notes are on the crystal's structure and ground state.", "The gap in r²SCAN is typically 20 to 30% too narrow, by our tests."], "values": {"gap_slope_with_pressure_meV_per_GPa": 54.6, "gap_slope_with_log_volume_eV": -3.46, "least_direct_gap_slope_with_log_volume_eV": -3.41, "hydrostatic_bulk_modulus_GPa": 63.3}, "structure": {"cell": {"a": 6.214, "b": 9.062, "c": 3.816, "beta": 98.05}, "sites": [["Sr", "2a", 0, 0, 0], ["Zn", "2b", 0, 0.4157, 0.5], ["B", "4c", 0.1789, 0.7046, 0.3702], ["O", "2b", 0, 0.7716, 0.5], ["O", "4c", 0.1991, 0.2922, 0.8123], ["O", "4c", 0.226, 0.5591, 0.4235]], "relaxed_in": "r²SCAN", "starting_structure": "a calculated one, made by putting other elements into a structure from the Materials Project or the Crystallography Open Database and relaxing it with the learned potential PET-OMat"}, "ground_state": {"method": "r²SCAN", "program": "dft", "energy_above_hull_meV_per_atom": 23, "band_gap_eV": 4.26, "magnetic_order": "none"}, "notes_on_the_results": {"notes": ["With 2% less and more volume (steps of 0.02 in ln V), and the shape and atoms relaxed, the pressure changes by +1.32 and −1.21 GPa, which is a bulk modulus of 63.3 GPa. Each 1% of volume changes a by 0.06%, b by 0.22% and c by 0.73%, and the angles too.", "The r²SCAN gap changes by +70 meV when squeezed and by −68 meV when stretched, so dE/d ln V is −3.46 eV and dE/dP is 54.6 meV per GPa.", "The least direct gap changes by +69 meV when squeezed and by −68 meV when stretched, so its dE/d ln V is −3.41 eV and its dE/dP is 53.8 meV per GPa."]}, "run_times": {"this_property": ["r²SCAN relaxation in a fixed cell, 7 runs (9 atoms, 360 k-points): from 8 s (2 steps) to 17 s (5 steps) on 16 vCPUs (AMD EPYC), summing to 91 s.", "r²SCAN single point with band energies, 3 runs (9 atoms, 96 k-points, bands at 93 k-points): 14 to 15 s each on 4 vCPUs (AMD EPYC), summing to 43 s.", "Together these used 27 vCPU-minutes."]}}